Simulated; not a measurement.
{"formula": "ScCuAu2", "space_group": "Pmmn", "property": "plasma frequency and Fermi velocity", "method": {"name": "r²SCAN", "program": "The DFT code and BoltzTraP2 26.3.1", "known_error": "In our tests on 28 metals, its plasma frequencies missed the measured ones by 13% in the median and were mostly too high, most of all in the magnets Fe and FeSn, at 1.7 and 2.6 times the measured."}, "notes": ["BoltzTraP2 interpolated the bands from 1700 irreducible k-points. The sums over the Fermi surface are at 300 K, without spin–orbit coupling. The plasma frequency is Drude's, unscreened. All electrons are taken to have one mean free path λ, which isn't calculated. Correlations that make electrons heavier are left out."], "structure": {"origin_choice": 2, "cell": {"a": 4.693, "b": 5.869, "c": 4.837}, "sites": [["Sc", "2a", 0.25, 0.25, 0.1635], ["Cu", "2b", 0.25, 0.75, 0.1825], ["Au", "4e", 0.25, 0.503, 0.6795]], "relaxed_in": "r²SCAN", "starting_structure": "a calculated one from the Open Quantum Materials Database"}, "values": {"plasma_frequency_eV": 5.41, "rms_fermi_velocity_1e5_m_per_s": 6.62, "resistivity_times_mean_free_path_1e-16_ohm_m2": 11.9, "lowest_plasma_frequency_eV": 4.45, "highest_plasma_frequency_eV": 5.91, "resistivity_times_mean_free_path_along_best_axis_1e-16_ohm_m2": 10.2, "resistivity_times_mean_free_path_along_worst_axis_1e-16_ohm_m2": 17.0}, "ground_state": {"method": "r²SCAN", "program": "dft", "energy_above_hull_meV_per_atom": 99, "magnetic_order": "none"}, "notes_on_the_results": {"notes": ["The plasma frequency is 5.91 eV along b, 5.75 along a and 4.45 along c, with a root mean square of 5.41. On their own k-mesh, these sums have 0.43 states per eV and atom at the Fermi level.", "The resistivity times λ is 10.2 × 10⁻¹⁶ Ω m² along b, 10.5 along a and 17.0 along c, with a harmonic mean of 11.9."]}, "run_times": {"this_property": ["r²SCAN single point with band energies (8 atoms, 336 k-points, bands at 108 k-points): 22 s on 4 vCPUs (Intel Xeon).", "r²SCAN single point with band energies, 7 runs (8 atoms, 336 k-points): from 7 s (bands at 250 k-points) to 15 s (bands at 850 k-points) on 16 vCPUs, summing to 77 s.", "BoltzTraP2, band interpolation and Boltzmann transport, 4 runs (8 atoms): from 10 s (5 bands, 108 irreducible k-points) to 25 s (6 bands, 1,700 irreducible k-points) on 4 vCPUs (AMD EPYC), summing to 59 s.", "Together these used 26 vCPU-minutes."]}}